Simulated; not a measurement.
{"molecule": "ScH(NEtMe)2", "what": "The cross section and rate for the ionisation of bis(ethylmethylamido)hydridoscandium by electrons, with its polarisability, in the gas", "formula": "C6H17N2Sc", "ligands": {"NEtMe": "ethylmethylamido"}, "about": "Each species is calculated as one molecule in vacuum, in its lowest form found. Molecules are chosen to fill series, and some have never been made.", "series": ["The ions of MH(NEtMe)2, in the gas", "The ions of Sc(NEtMe)2X, in the gas", "The ions of ScHX2, in the gas"], "method": {"structure": "The lowest form found of the neutral, a singlet, from starts that the learned potential OrbMol-v2 proposed. It was relaxed in ωB97X-D3(BJ), in PySCF.", "cross_section": "The binary-encounter-Bethe (BEB) model of Kim and Rudd (Phys. Rev. A 50, 3954), a formula with no fitted constant, on the binding and kinetic energies of Hartree–Fock orbitals from PySCF 2.15.1. Those are in def2-TZVP. The level with the largest share (67%) of the orbital that ωB97X-D3(BJ)'s ion lacks is moved to ωB97M-V's vertical ionisation energy, as is any that lies above that, and the others keep Hartree–Fock's energies, which are often too deep. The rates depend strongly on those levels, so they're rougher than the peak. It's the total over all the ions that a collision gives, but leaves out excitation followed by autoionisation. Orbitals of like energies are listed together. Atoms beyond Ne have that basis uncontracted, and SBKJC core potentials, after Huo and Kim (Chem. Phys. Lett. 319, 576). Ionisation from those cores is left out.", "on_G₀W₀'s_levels": "The same sum, on ωB97X-D3(BJ)'s orbitals in that basis, with their binding energies from PySCF's G₀W₀ (density-fitted, by analytic continuation), and with no level moved. Each estimates a band of the photoelectron spectrum, without spin–orbit coupling, though beyond about 20 eV a real band often breaks up into satellites. Levels that DFT puts deeper than 40 eV only keep DFT's energies, and are marked so. A level's make-up is Löwdin's, in the free atoms' orbitals.", "dipole_and_polarisability": "ωB97M-V without its VV10 term, in PySCF, with all electrons in x2c-TZVPPall and diffuse functions. The polarisability is the electronic part alone, from the dipole in small static fields."}, "checks_against_measurements": ["On 1 measured peak cross section of a transition metal's compound, BEB on Hartree–Fock's levels is off by 0.30 Å² (2.0%), but that is too few to judge. BEB on G₀W₀'s levels is off by 9.7%.", "The rates, and the cross sections away from the peak, aren't checked.", "On 23 measured first photoelectron bands of transition metals' compounds (mostly closed shells), G₀W₀ is off by a mean of 0.25 eV (2.6%) and at most 0.7 eV, which passes the limit of 5% that was set beforehand. Their deeper levels aren't checked.", "On 16 measured polarisabilities (of hydrides, halides, three metallocenes and OsO4), ωB97M-V is off by a mean of 0.31 Å³ (3.6%), which passes the limit of 6% that was set beforehand, as do its trends. It had no case like this one, so this counts as unchecked."], "vertical_ionisation_energy_eV": {"ωB97M-V": 7.85, "PBE0-D3(BJ)": 7.46, "r²SCAN-D4": 7.24, "B2GP-PLYP-D3(BJ)": 7.85}, "Hartree–Fock_orbitals_[binding_eV,kinetic_eV,electrons]": [[9.0, 39.7, 2, "moved to the ionisation energy"], [9.2, 40.4, 2], [10.1, 17.9, 2], [11.8, 41.7, 2], [12.0, 43.5, 2], [13.1, 33.2, 2], [13.3, 36.8, 2], [13.4, 29.5, 2], [13.7, 31.1, 2], [14.2, 30.7, 2], [14.7, 30.2, 4], [15.4, 26.2, 2], [15.9, 29.3, 2], [16.4, 30.3, 4], [16.9, 29.1, 2], [17.2, 25.5, 4], [21.4, 37.6, 4], [24.1, 37.7, 4], [27.2, 36.9, 4], [31.7, 46.1, 4], [43.8, 56.7, 6], [71.5, 32.5, 2], [305.7, 436.0, 12], [422.1, 601.9, 4]], "BEB_cross_section_Å²": {"8 eV": 0.0298, "10 eV": 0.559, "12 eV": 1.6, "15 eV": 3.89, "20 eV": 9.18, "30 eV": 17.0, "50 eV": 23.4, "70 eV": 24.8, "100 eV": 24.2, "200 eV": 19.2, "500 eV": 11.3, "1000 eV": 6.84}, "its_peak": {"eV": 74, "Å²": 24.8}, "BEB_rate_coefficient_for_Maxwellian_electrons_m³_per_s": {"kT = 2 eV": {"value": 8.9e-16, "with_the_methods'_highest_and_lowest_ionisation_energies": [8.9e-16, 1.1e-15]}, "kT = 3 eV": {"value": 6e-15, "with_the_methods'_highest_and_lowest_ionisation_energies": [6e-15, 6.8e-15]}, "kT = 5 eV": {"value": 3.5e-14, "with_the_methods'_highest_and_lowest_ionisation_energies": [3.5e-14, 3.7e-14]}, "kT = 10 eV": {"value": 1.7e-13, "with_the_methods'_highest_and_lowest_ionisation_energies": [1.7e-13, 1.8e-13]}}, "on_G₀W₀'s_levels": {"G₀W₀_levels_[binding_eV,kinetic_eV,electrons,make-up]": [[8.1, 41.4, 2, "71% N 2p"], [8.3, 42.9, 2, "61% N 2p"], [9.2, 20.3, 2, "66% H 1s"], [10.7, 45.4, 4, "44% N 2p, 21% C 2p"], [12.3, 33.5, 2, "48% C 2p, 39% H 1s"], [12.5, 37.5, 2, "62% C 2p, 22% H 1s"], [12.6, 30.2, 2, "52% C 2p, 43% H 1s"], [12.9, 31.8, 2, "59% C 2p, 32% H 1s"], [13.4, 31.3, 2, "53% C 2p, 36% H 1s"], [13.8, 30.8, 4, "58% C 2p, 30% H 1s"], [14.4, 26.8, 2, "58% C 2p, 33% H 1s"], [14.7, 30.1, 2, "56% C 2p, 23% H 1s"], [15.0, 30.2, 2, "57% C 2p, 22% H 1s"], [15.5, 31.0, 4, "54% C 2p, 20% N 2p"], [15.9, 25.7, 4, "57% C 2p, 25% H 1s"], [19.1, 38.5, 4, "31% H 1s, 29% C 2p"], [21.4, 38.7, 4, "38% C 2s, 32% H 1s"], [23.8, 38.0, 4, "52% C 2s, 26% H 1s"], [27.0, 46.6, 4, "38% N 2s, 30% C 2s"], [37.9, 56.0, 6, "98% Sc 3p"], [61.0, 32.1, 2, "97% Sc 3s", "DFT's"], [279.8, 435.5, 12, "99% C 1s", "DFT's"], [391.1, 601.4, 4, "100% N 1s", "DFT's"]], "BEB_cross_section_Å²": {"10 eV": 0.821, "12 eV": 2.17, "15 eV": 5.16, "20 eV": 11.4, "30 eV": 20.1, "50 eV": 26.8, "70 eV": 28.1, "100 eV": 27.2, "200 eV": 21.4, "500 eV": 12.5, "1000 eV": 7.53}, "its_peak": {"eV": 72, "Å²": 28.1}, "BEB_rate_coefficient_for_Maxwellian_electrons_m³_per_s": {"kT = 2 eV": 1.2e-15, "kT = 3 eV": 7.7e-15, "kT = 5 eV": 4.4e-14, "kT = 10 eV": 2.1e-13}, "agreement": "Its first level, at 8.10 eV, is 3% above ωB97M-V's vertical ionisation energy. Its peak is 13% above that on Hartree–Fock's levels, and its rate at kT = 3 eV is 29% above theirs."}, "in_ωB97M-V": {"dipole_moment_D": 1.91, "mean_polarisability_Å³": 20.4}, "atoms_in_ωB97X-D3(BJ)_Å": "Sc 0.000 0.000 0.000; H -1.208 1.425 -0.006; C 1.990 -2.629 1.204; C 1.216 -1.899 2.292; N 0.381 -0.850 1.748; C -0.389 -0.169 2.778; H 2.625 -1.930 0.635; H 2.643 -3.406 1.632; H 1.301 -3.120 0.498; H 0.597 -2.628 2.855; H 1.927 -1.476 3.032; H -1.006 0.639 2.338; H -1.083 -0.855 3.304; H 0.259 0.300 3.544; C 3.164 -1.125 -2.461; C 1.698 -1.519 -2.269; N 0.868 -0.465 -1.714; C 0.548 0.584 -2.673; H 3.747 -1.964 -2.875; H 3.270 -0.274 -3.153; H 3.615 -0.834 -1.499; H 1.651 -2.395 -1.603; H 1.279 -1.852 -3.241; H 1.441 1.128 -3.037; H 0.011 0.190 -3.558; H -0.117 1.342 -2.211", "run_times": ["ωB97X-D3(BJ) relaxations of a neutral species, with its vibrations, and its single points in four functionals and with spin–orbit coupling, and its ions at that structure, its Hartree–Fock orbitals and its dipole in small fields, in PySCF (26 atoms): 3,181 s on 8 vCPUs (AMD EPYC).", "ωB97X-D3(BJ) single points of a neutral and its cation, with the neutral's Hartree–Fock orbitals and G0W0 levels, in PySCF (26 atoms): 516 s on 8 vCPUs (AMD EPYC)."]}